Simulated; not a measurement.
{"formula": "Ce3Nd4SmN8", "space_group": "R-3m", "property": "band gap", "method": {"name": "HSE06, without phonons or spin–orbit coupling", "program": "our DFT code", "known_error": "In our tests HSE06 left no gap in two magnets that are measured to have one of about 1 eV or more."}, "notes": ["The calculation keeps the crystal's symmetry, so it could miss a gap that needs orbitals or charges to order, or atoms to pair.", "The remaining notes are on the crystal's structure and ground state.", "Nd and Sm are calculated as trivalent, with their 4f electrons held in the core, so those moments and levels are left out. Their PAW files are pslibrary's, regenerated with an added f projector that was set by agreement with VASP.", "r²SCAN leaves the 4f electron of trivalent Ce at the Fermi level, which can make an insulator a metal. A partly filled 4f shell has several states in r²SCAN, and a calculation can end in one that is up to 0.1 eV per atom above the lowest.", "r²SCAN can give a metal moments that are too large, or that the real one lacks, and can choose the wrong order."], "caution": "Some of these results are doubtful; see the notes after them.", "values": {"band_gap_eV": 0.0, "sizes_of_the_largest_moments_within_atomic_spheres_μB": {"Ce": 0.84}}, "structure": {"cell": {"a": 7.217, "c": 17.693}, "sites": [["Ce", "9d", 0.5, 0, 0.5], ["Nd", "3a", 0, 0, 0], ["Nd", "9e", 0.5, 0, 0], ["Sm", "3b", 0, 0, 0.5], ["N", "6c", 0, 0, 0.2467], ["N", "18h", 0.1651, 0.8349, 0.0866]], "relaxed_in": "r²SCAN", "starting_structure": "a calculated one from the Alexandria database"}, "ground_state": {"method": "r²SCAN", "program": "our DFT code", "energy_above_hull_meV_per_atom": 1, "band_gap_eV": 0.0, "magnetic_order_without_the_4f_moments_of_Nd_and_Sm": "antiferromagnetic", "kind_of_order_is_decided_in_this_method": false}, "notes_on_the_results": {"notes": ["HSE06's state is the lower of two that were found with the d or f orbitals filled differently, by 39 meV per atom.", "HSE06's run for the gap ends with other moments than the ground state's: the net moment per formula unit goes from 0.00 to 0.46 μB.", "The remaining notes are on the crystal's structure and ground state.", "The magnetic order is undecided, since the lowest states are too close to rank with confidence."]}, "run_times": {"this_property": ["Our DFT code, HSE06 single point with band energies, 2 runs (32 atoms, 32 k-points, bands at 3 k-points, spin-polarised): 11 to 54 min each on 32 vCPUs (Intel Xeon).", "Our DFT code, PBEsol+U single point, 2 runs (32 atoms, 4 k-points, spin-polarised): 1.8 to 17 min each on 4 vCPUs (Intel Xeon).", "Our DFT code, PBEsol+U search for the lowest filling of the orbitals (32 atoms, 4 k-points, spin-polarised, light settings): 11 min on 16 vCPUs (Intel Xeon).", "Together these used 39 vCPU-hours."]}}